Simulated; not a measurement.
{"formula": "NaNbO3", "space_group": "R3c", "property": "effective masses", "method": {"name": "r²SCAN without spin–orbit coupling or phonons, as the bare bands' conductivity masses, averaged over each edge's carriers at 300 K", "program": "The DFT code and BoltzTraP2 26.3.1", "known_error": "We have no test on bands as narrow as its holes', whose masses depend strongly on the functional, and whose real carriers often hop as small polarons, while in our tests the electrons' masses of 12 semiconductors were 8% off HSE06's."}, "notes": ["A carrier's mass is the harmonic mean over directions.", "The distance to the next band is the least at one k-point, among the states within 0.1 eV of the edge.", "The remaining notes are on the crystal's structure and ground state.", "In a wide-gap oxide of Ti, V, Nb, Ta, Mo or W, the gap in r²SCAN is typically 0 to 15% below the measured edge of absorption, by our tests."], "structure": {"cell": {"a": 5.488, "c": 13.77}, "sites": [["Na", "6a", 0, 0, 0], ["Nb", "6a", 0, 0, 0.2396], ["O", "18b", 0.0988, 0.3366, 0.3066]], "relaxed_in": "r²SCAN", "starting_structure": "a measured one from the Crystallography Open Database"}, "values": {"electron_mass_mₑ": 1.3, "electron_masses_by_direction_mₑ": {"in the ab plane": 1.4, "along c": 1.0}, "electron_density_of_states_mass_mₑ": 3.2, "effective_density_of_conduction_states_at_300_K_per_cm3": 1.4e+20, "conduction_bottom_at": "Γ", "distance_to_the_next_conduction_band_eV": 0.0, "hole_mass_mₑ": 3.6, "hole_masses_by_direction_mₑ": {"in the ab plane": 3.6, "along c": 3.6}, "hole_density_of_states_mass_mₑ": 14, "effective_density_of_valence_states_at_300_K_per_cm3": 1.3e+21, "valence_top_at": "Γ", "distance_to_the_next_valence_band_eV": 0.0}, "ground_state": {"method": "r²SCAN", "program": "dft", "energy_above_hull_meV_per_atom": 0, "magnetic_order": "none"}, "notes_on_the_results": {"notes": ["Two bands meet at the conduction bottom.", "Two bands meet at the valence top."]}, "run_times": {"this_property": ["r²SCAN single point with band energies, 3 runs (10 atoms, 108 k-points): from 3 s (bands at 1 k-point) to 8 s (bands at 145 k-points) on 4 vCPUs (AMD EPYC), summing to 17 s.", "r²SCAN single point with band energies, 4 runs (10 atoms, 108 k-points): from 9 s (bands at 258 k-points) to 12 s (bands at 320 k-points) on 16 vCPUs (AMD EPYC), summing to 43 s.", "BoltzTraP2, band interpolation and Boltzmann transport (10 atoms, 6 bands, 700 irreducible k-points): 26 s on 4 vCPUs (Intel Xeon).", "Together these used 14 vCPU-minutes."]}}